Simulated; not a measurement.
{"formula": "NbRh2Ir", "space_group": "P4/mmm", "property": "orbital make-up of the electronic states", "method": {"name": "r²SCAN, with Löwdin's projections of the states", "program": "our DFT code", "known_error": "In our tests on 61 crystals, our DFT code and VASP agreed within 0.05 eV on a centre and 1 point on a share nine times in ten, but another choice of orbitals often changes a share by 10 to 60% of itself, and typically moves a centre by 0.1 eV, or by 0.3 for an early metal's d and 0.7 for a metal's p."}, "notes": ["Our DFT code projects the states on free atoms' orbitals, made orthogonal by Löwdin's method, and our own script averages over energy, so counts and shares are approximate.", "A shell's centre is the mean energy of the middle 80% of its filled states, over all its element's atoms, and its marks are the means around their 10% and 90% points. Its count includes its share of the bonds, so a formally empty shell has one too.", "Energies are from the Fermi level, and states are counted down to −12 eV, or −17 for Nb 4d. A shell may have gaps between its marks, so its centre is a mean and needn't be a level. Weight in a distant band can pull a mark far out, and the centre too.", "Densities of states are of both spins, and are converged to about 5%, except beside narrow peaks and in dips. Those at the Fermi level are averaged over about 0.1 eV, so beside a steep edge they take in its tail.", "The rest of the states lies in shells that aren't named, such as most elements' outer s, or in no orbital, as between the atoms. Most metals' empty p shells aren't projected on, so their neighbours' counts and shares take in part of that weight.", "These states are calculated without spin–orbit coupling, which would split Ir 5d."], "values": {"filled_shells": {"Nb 4d": {"electrons_per_atom": 4.0, "centre_eV": -3.46, "lower_mark_eV": -5.8, "upper_mark_eV": -1.0}, "Rh 4d": {"electrons_per_atom": 8.2, "centre_eV": -3.17, "lower_mark_eV": -5.5, "upper_mark_eV": -1.1}, "Ir 5d": {"electrons_per_atom": 7.9, "centre_eV": -3.39, "lower_mark_eV": -5.6, "upper_mark_eV": -1.0}}, "states_at_the_fermi_level_per_eV_per_atom": 0.43, "mean_states_per_eV_per_atom_in_ranges_from_the_fermi_level": {"−1.5 to 0 eV": 0.89, "−0.3 to 0 eV": 0.47, "0 to 0.3 eV": 0.45, "0 to 1.5 eV": 0.73}, "shares_at_the_fermi_level_percent": {"Rh 4d": 51, "Ir 5d": 26, "Nb 4d": 12, "the rest": 11}, "states_at_the_fermi_level_per_eV_per_atom_of_its_element": {"Nb 4d": 0.21, "Rh 4d": 0.44, "Ir 5d": 0.44}}, "structure": {"cell": {"a": 3.867, "c": 3.899}, "sites": [["Nb", "1a", 0, 0, 0], ["Rh", "2e", 0, 0.5, 0.5], ["Ir", "1c", 0.5, 0.5, 0]], "relaxed_in": "r²SCAN", "starting_structure": "a calculated one from the Alexandria database"}, "ground_state": {"method": "r²SCAN", "program": "our DFT code", "energy_above_hull_meV_per_atom": 3, "magnetic_order": "none"}, "notes_on_the_results": {"notes": ["Within 1.5 eV of the Fermi level the density of states, per eV and atom and averaged over about 0.1 eV, is highest (1.54) at the upper end of that range. Within 1.5 eV of the Fermi level it is lowest (0.35) at +0.85 eV."]}, "run_times": {"this_property": ["Our DFT code, r²SCAN single point with density of states (4 atoms, 9×9×9 k-mesh, 17×17×17 k-mesh for the density of states): 20 s on 4 vCPUs (Intel Xeon)."]}}